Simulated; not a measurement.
{"material": "amorphous Be₂Y₂O₅ on monolayer WSe₂", "family": "amorphous insulators on monolayer channels", "design": {"channel": "WSe2", "host": "Be", "guest": "Y", "share": 0.5, "nitrogen": 0}, "what": "one periodic stack of amorphous Be₂Y₂O₅ and monolayer WSe₂, with two interfaces", "formula": "Be30W12Y30H8O79Se24", "method": "A stack is periodic, with one perfect trigonal prismatic sheet of 12 formula units between the two faces of a film of the insulator. The film was melted and quenched alone by the learned potential PET-MAD, with every mass set to 25 u, and four hydrogens on each face, which extra anions balance (two H₂O in an oxide). Restraints kept it within 21 Å, the anions apart, and each hydrogen on an anion near its face. That potential, with D3's dispersion, laid the sheet on the film and set the stack's height. Then r²SCAN+rVV10 relaxed its atoms for up to about eight steps at Γ, and r²SCAN at one other k-point lined up the sheet and the film's middle by the potentials at their atoms. The insulator's edges are medians over 6 cells of the glass alone, which PET-MAD quenched and r²SCAN relaxed. They are from PBE0 with 1/ε∞ of exact exchange, in one snapshot of PET-MAD's zero-point and 300 K vibrations. The sheet is cut from the 2H crystal, as r²SCAN+rVV10 relaxes that. Its edges are the free sheet's in HSE06, each moved as spin–orbit coupling moves r²SCAN's. The code is our DFT code, but for the crystal, the spin–orbit shifts and the glass's ε∞, which are VASP's.", "check_against_measurements": {"summary": "This method failed its check, against 20 barriers for holes by photoemission on MoS₂ and WS₂ of one or more layers. A change of insulator was 1.31 eV off (root mean square), where 0.5 was allowed and predicting no change gives 1.28. The values were 1.0 eV off, and the worst, one each of TiO₂ and ZnO, 2.5 eV. Three changes of channel on silica were 0.95 eV off, against 0.57. Six conduction edges by internal photoemission were from 0.4 eV too low to 1.4 eV too high. These figures are from before hydrogen was tethered to the anions in the melt. The channel's gap, which the barrier for electrons subtracts, is unchecked, as are the density, the permittivity and the bonds.", "properties": {}}, "caveats": ["The barriers rest on the dipoles of the film's faces, which the potential and the assumed amount of hydrogen set, and the standard errors leave that out. The potential feels no long-range field, and nothing keeps a film unpolarised. So a stack's barriers are for the film's middle, between faces whose own can differ by 2 eV. An insulator that is grown on a sheet may meet it quite differently, and its screening of the sheet's gap isn't included.", "A stack has a gap if r²SCAN gives it over 0.3 eV at its one k-point. The others are averaged in, and the mean is unsound if they are the majority.", "By our own rule, a cell is partly crystallised if its cations' strongest Bragg peak is over half a perfect crystal's. Glassy ones have 0.15 to 0.4 of it, and some lie between.", "The hybrid's gaps of these glasses can miss those of real films by about 2 eV either way. Silica's is 9.9 eV against a measured 8.9 (Afanas'ev and Stesmans, 2000).", "The quick quench leaves defects in some films, such as molecules of water, or silicon with under four anions."], "this_stack": {"electron_barrier_ev": 2.999, "hole_barrier_ev": 1.818, "r2scan_gap_at_one_k_point_ev": 2.039}, "mean_of_all_stacks": {"electron_barrier_ev": 2.853, "hole_barrier_ev": 1.963, "percent_with_a_gap": 100.0}, "partly_crystallised": false, "strongest_bragg_peak_of_the_cations": 0.151, "closest_pair_across_without_hydrogen": {"atoms": "Se–Be", "angstrom": 2.75}, "hydrogens_on_no_anion": 0, "oxygens_with_two_or_more_hydrogens": 0, "quench_ps": 15.0, "structure_from_learned_potential": {"lattice_angstrom": [[11.424, 0.0, 0.0], [-5.712, 9.894, 0.0], [0.0, 0.0, 24.551]], "sites_fractional": [["W", 0.1474, 0.6538, 0.0605], ["Se", 0.8141, 0.3211, 0.9922], ["Se", 0.814, 0.3206, 0.1285], ["W", 0.3158, 0.9871, 0.0607], ["Se", 0.9785, 0.6505, 0.9932], ["Se", 0.9792, 0.6534, 0.128], ["W", 0.1466, 0.1567, 0.061], ["Se", 0.8117, 0.8207, 0.9921], ["Se", 0.8103, 0.8216, 0.1237], ["W", 0.3137, 0.4883, 0.0605], ["Se", 0.9826, 0.1566, 0.9917], ["Se", 0.9791, 0.1548, 0.1281], ["W", 0.4799, 0.8214, 0.0598], ["Se", 0.1474, 0.4876, 0.9925], ["Se", 0.1473, 0.4878, 0.1284], ["W", 0.4807, 0.3209, 0.061], ["Se", 0.1482, 0.9893, 0.9943], ["Se", 0.1458, 0.9858, 0.1268], ["W", 0.6435, 0.6509, 0.059], ["Se", 0.314, 0.321, 0.9932], ["Se", 0.3141, 0.3224, 0.1285], ["W", 0.8139, 0.9918, 0.0588], ["Se", 0.4783, 0.6535, 0.9918], ["Se", 0.4809, 0.6553, 0.1277], ["W", 0.6474, 0.1548, 0.0602], ["Se", 0.3127, 0.8207, 0.9923], ["Se", 0.314, 0.8202, 0.1286], ["W", 0.8121, 0.4856, 0.0607], ["Se", 0.4803, 0.1547, 0.9929], ["Se", 0.4813, 0.1542, 0.1286], ["W", 0.979, 0.8185, 0.0595], ["Se", 0.6454, 0.4843, 0.9923], ["Se", 0.6475, 0.4887, 0.1283], ["W", 0.9806, 0.3212, 0.0603], ["Se", 0.6461, 0.9888, 0.9912], ["Se", 0.6475, 0.9881, 0.1276], ["Y", 0.3194, 0.4539, 0.4994], ["O", 0.8097, 0.1793, 0.6431], ["Y", 0.7977, 0.2604, 0.7266], ["O", 0.3734, 0.9093, 0.5147], ["O", 0.8453, 0.2233, 0.4648], ["Be", 0.9042, 0.2644, 0.4054], ["O", 0.0531, 0.7595, 0.4819], ["O", 0.3338, 0.748, 0.6821], ["Be", 0.2259, 0.0968, 0.8167], ["Be", 0.4423, 0.9698, 0.4595], ["Y", 0.1334, 0.1605, 0.3397], ["Be", 0.5295, 0.3512, 0.3486], ["Be", 0.1162, 0.8759, 0.6381], ["O", 0.1033, 0.529, 0.6271], ["Y", 0.0348, 0.3062, 0.6398], ["O", 0.3819, 0.1247, 0.5741], ["O", 0.5434, 0.5064, 0.2586], ["Y", 0.0605, 0.0408, 0.7253], ["Be", 0.6939, 0.4192, 0.6809], ["O", 0.7276, 0.7875, 0.3172], ["Be", 0.7054, 0.0672, 0.4763], ["O", 0.3737, 0.6352, 0.5914], ["O", 0.5112, 0.3282, 0.7685], ["O", 0.4841, 0.7279, 0.3614], ["Y", 0.9581, 0.109, 0.4883], ["Be", 0.8638, 0.8937, 0.2905], ["O", 0.649, 0.5154, 0.6554], ["O", 0.4123, 0.1935, 0.465], ["O", 0.9867, 0.1099, 0.578], ["O", 0.6744, 0.7652, 0.57], ["O", 0.1385, 0.1576, 0.808], ["Y", 0.1177, 0.9049, 0.2518], ["O", 0.7493, 0.9596, 0.4452], ["O", 0.3325, 0.5094, 0.7754], ["O", 0.816, 0.4871, 0.7224], ["Y", 0.2094, 0.1882, 0.5792], ["O", 0.6136, 0.8385, 0.8154], ["O", 0.867, 0.5136, 0.4506], ["Y", 0.3903, 0.0991, 0.3788], ["O", 0.1118, 0.7121, 0.2608], ["Be", 0.7689, 0.8324, 0.4554], ["Y", 0.1066, 0.6168, 0.7078], ["Be", 0.4253, 0.8885, 0.6571], ["Y", 0.7595, 0.6088, 0.297], ["O", 0.3434, 0.8965, 0.4107], ["O", 0.8773, 0.9053, 0.6761], ["Be", 0.7939, 0.0284, 0.3883], ["Y", 0.4243, 0.7286, 0.7656], ["O", 0.6932, 0.9895, 0.3411], ["O", 0.2907, 0.5941, 0.28], ["O", 0.7739, 0.2215, 0.2858], ["O", 0.1839, 0.2322, 0.4847], ["O", 0.2384, 0.0188, 0.7661], ["Y", 0.2787, 0.7484, 0.3244], ["Y", 0.6474, 0.5624, 0.5688], ["O", 0.629, 0.2667, 0.6743], ["Y", 0.1212, 0.8224, 0.8165], ["O", 0.7362, 0.594, 0.8747], ["O", 0.9496, 0.822, 0.7735], ["O", 0.1804, 0.3554, 0.312], ["Be", 0.9355, 0.5386, 0.3907], ["O", 0.6023, 0.0796, 0.7652], ["O", 0.5865, 0.077, 0.4484], ["Be", 0.6288, 0.8288, 0.3393], ["O", 0.4114, 0.014, 0.6613], ["Be", 0.5776, 0.5595, 0.412], ["O", 0.8718, 0.991, 0.8649], ["O", 0.1162, 0.6411, 0.3848], ["O", 0.6479, 0.691, 0.4447], ["O", 0.1636, 0.1207, 0.2495], ["O", 0.9786, 0.7986, 0.8863], ["Y", 0.6975, 0.3046, 0.4537], ["O", 0.0034, 0.9312, 0.3219], ["Be", 0.471, 0.2539, 0.5262], ["O", 0.2535, 0.9365, 0.3188], ["O", 0.6063, 0.2704, 0.3587], ["Y", 0.4568, 0.1279, 0.7376], ["Y", 0.2267, 0.7114, 0.4617], ["Y", 0.0675, 0.8335, 0.3837], ["O", 0.0549, 0.4113, 0.8514], ["Y", 0.6103, 0.143, 0.5997], ["O", 0.6705, 0.6158, 0.7667], ["Be", 0.4174, 0.6876, 0.6504], ["Be", 0.4839, 0.674, 0.422], ["Be", 0.2461, 0.1325, 0.465], ["O", 0.9002, 0.6419, 0.3604], ["O", 0.6068, 0.5012, 0.3622], ["O", 0.8663, 0.3619, 0.3758], ["O", 0.2222, 0.7235, 0.7821], ["Be", 0.3107, 0.0277, 0.6245], ["O", 0.5507, 0.9137, 0.6255], ["Be", 0.157, 0.456, 0.279], ["O", 0.1758, 0.0127, 0.5149], ["O", 0.1852, 0.0579, 0.4079], ["Be", 0.2861, 0.9735, 0.5405], ["O", 0.3761, 0.2729, 0.3404], ["O", 0.027, 0.4385, 0.2535], ["Y", 0.825, 0.7035, 0.7006], ["O", 0.1546, 0.2519, 0.6925], ["O", 0.6968, 0.0336, 0.539], ["Be", 0.0442, 0.8897, 0.4951], ["O", 0.4061, 0.6864, 0.4717], ["Y", 0.7394, 0.0624, 0.8238], ["Be", 0.0049, 0.5648, 0.2561], ["O", 0.8944, 0.1443, 0.7645], ["Y", 0.7095, 0.4562, 0.806], ["O", 0.6272, 0.2977, 0.5372], ["O", 0.2041, 0.8695, 0.5913], ["O", 0.888, 0.8018, 0.24], ["Y", 0.3976, 0.501, 0.3229], ["Y", 0.1222, 0.3285, 0.7785], ["Be", 0.9335, 0.4348, 0.8409], ["O", 0.7977, 0.316, 0.8207], ["O", 0.8679, 0.0366, 0.2677], ["Be", 0.7774, 0.0896, 0.2954], ["O", 0.023, 0.7346, 0.6623], ["Y", 0.4762, 0.4823, 0.7251], ["Be", 0.2144, 0.5352, 0.5824], ["O", 0.9215, 0.893, 0.4717], ["O", 0.445, 0.3864, 0.5414], ["O", 0.9484, 0.5779, 0.8459], ["O", 0.1959, 0.3813, 0.5779], ["O", 0.1576, 0.5699, 0.5274], ["Be", 0.7416, 0.2852, 0.3366], ["O", 0.9424, 0.1553, 0.3865], ["Y", 0.052, 0.6541, 0.576], ["Be", 0.8725, 0.3621, 0.2609], ["Be", 0.9038, 0.6286, 0.4878], ["O", 0.8439, 0.4833, 0.2599], ["O", 0.1789, 0.0286, 0.6497], ["O", 0.0217, 0.4035, 0.7221], ["O", 0.2512, 0.0236, 0.8651], ["Y", 0.5168, 0.8131, 0.5427], ["Y", 0.7801, 0.9679, 0.6159], ["O", 0.5052, 0.6702, 0.6926], ["Y", 0.7686, 0.7781, 0.8304], ["Be", 0.8847, 0.6398, 0.8829], ["O", 0.8534, 0.6153, 0.5473], ["O", 0.4211, 0.5067, 0.4169], ["H", 0.9396, 0.0909, 0.2426], ["H", 0.8418, 0.7944, 0.206], ["H", 0.521, 0.4849, 0.2209], ["H", 0.2297, 0.2022, 0.2319], ["H", 0.9654, 0.0503, 0.8539], ["H", 0.1299, 0.4891, 0.8677], ["H", 0.9792, 0.8562, 0.9148], ["H", 0.2346, 0.0374, 0.9023]]}, "structure_after_r2scan": {"lattice_angstrom": [[11.424, 0.0, 0.0], [-5.712, 9.894, 0.0], [0.0, 0.0, 24.551]], "sites_fractional": [["W", 0.1132, 0.6367, 0.0586], ["Se", 0.78, 0.3033, 0.9903], ["Se", 0.7795, 0.3031, 0.127], ["W", 0.2813, 0.9699, 0.0586], ["Se", 0.9443, 0.6332, 0.9913], ["Se", 0.9453, 0.6359, 0.1266], ["W", 0.1127, 0.139, 0.0595], ["Se", 0.7784, 0.8033, 0.9893], ["Se", 0.7755, 0.8025, 0.1232], ["W", 0.2797, 0.4709, 0.0581], ["Se", 0.9485, 0.1397, 0.9901], ["Se", 0.9451, 0.1372, 0.1269], ["W", 0.4464, 0.8033, 0.0574], ["Se", 0.1127, 0.4705, 0.9902], ["Se", 0.1143, 0.4712, 0.1268], ["W", 0.4454, 0.3025, 0.0588], ["Se", 0.1137, 0.9727, 0.9925], ["Se", 0.1117, 0.968, 0.1257], ["W", 0.6101, 0.6345, 0.0567], ["Se", 0.2791, 0.303, 0.9905], ["Se", 0.2801, 0.3056, 0.127], ["W", 0.7803, 0.9726, 0.0572], ["Se", 0.4446, 0.636, 0.9889], ["Se", 0.4465, 0.6373, 0.1258], ["W", 0.613, 0.137, 0.0584], ["Se", 0.2786, 0.8034, 0.9898], ["Se", 0.2809, 0.8028, 0.1266], ["W", 0.7782, 0.4684, 0.0587], ["Se", 0.4466, 0.137, 0.9905], ["Se", 0.4467, 0.1366, 0.1271], ["W", 0.9444, 0.8012, 0.0577], ["Se", 0.611, 0.4668, 0.9899], ["Se", 0.6124, 0.4705, 0.126], ["W", 0.9469, 0.3044, 0.0588], ["Se", 0.6132, 0.9716, 0.9894], ["Se", 0.613, 0.9697, 0.1258], ["Y", 0.3291, 0.461, 0.5011], ["O", 0.8171, 0.1807, 0.6438], ["Y", 0.8065, 0.2656, 0.7266], ["O", 0.383, 0.9149, 0.5145], ["O", 0.8576, 0.2275, 0.4683], ["Be", 0.9122, 0.2674, 0.4082], ["O", 0.0622, 0.7595, 0.4859], ["O", 0.3435, 0.7543, 0.6851], ["Be", 0.2354, 0.1012, 0.8173], ["Be", 0.455, 0.9745, 0.4593], ["Y", 0.1407, 0.1643, 0.3389], ["Be", 0.5344, 0.3521, 0.3487], ["Be", 0.1301, 0.8811, 0.64], ["O", 0.1175, 0.5352, 0.6284], ["Y", 0.043, 0.311, 0.6395], ["O", 0.3914, 0.1306, 0.5738], ["O", 0.5467, 0.5104, 0.2576], ["Y", 0.0714, 0.0433, 0.7258], ["Be", 0.703, 0.425, 0.6824], ["O", 0.7292, 0.7888, 0.3151], ["Be", 0.7174, 0.0744, 0.4803], ["O", 0.3902, 0.6409, 0.593], ["O", 0.5226, 0.3341, 0.7668], ["O", 0.4908, 0.7312, 0.3621], ["Y", 0.9738, 0.1124, 0.4872], ["Be", 0.8656, 0.8972, 0.2896], ["O", 0.6592, 0.522, 0.6563], ["O", 0.4206, 0.1973, 0.4657], ["O", 0.9958, 0.1126, 0.5771], ["O", 0.6902, 0.7721, 0.5673], ["O", 0.1466, 0.1606, 0.8081], ["Y", 0.118, 0.9051, 0.2539], ["O", 0.7597, 0.9631, 0.4489], ["O", 0.339, 0.5132, 0.7737], ["O", 0.8246, 0.4916, 0.7239], ["Y", 0.2193, 0.1939, 0.5813], ["O", 0.6207, 0.8442, 0.817], ["O", 0.8666, 0.5219, 0.4494], ["Y", 0.3909, 0.0999, 0.3796], ["O", 0.1172, 0.7148, 0.2582], ["Be", 0.7769, 0.8332, 0.4568], ["Y", 0.1199, 0.6206, 0.7095], ["Be", 0.4344, 0.8917, 0.6588], ["Y", 0.7627, 0.6106, 0.2952], ["O", 0.3585, 0.9006, 0.4101], ["O", 0.8907, 0.9088, 0.6758], ["Be", 0.8009, 0.0321, 0.3915], ["Y", 0.4326, 0.7335, 0.7669], ["O", 0.7032, 0.9936, 0.3435], ["O", 0.2941, 0.5979, 0.2818], ["O", 0.7781, 0.2239, 0.2866], ["O", 0.1968, 0.2396, 0.4863], ["O", 0.2501, 0.0232, 0.7675], ["Y", 0.2786, 0.7508, 0.3259], ["Y", 0.6573, 0.5651, 0.5695], ["O", 0.6399, 0.2734, 0.6739], ["Y", 0.1303, 0.8274, 0.8183], ["O", 0.7428, 0.6003, 0.8758], ["O", 0.9585, 0.8272, 0.7749], ["O", 0.1865, 0.3577, 0.3113], ["Be", 0.9419, 0.5459, 0.391], ["O", 0.6114, 0.0868, 0.7653], ["O", 0.5999, 0.0822, 0.4505], ["Be", 0.6343, 0.832, 0.3398], ["O", 0.4301, 0.0219, 0.6589], ["Be", 0.5849, 0.5606, 0.412], ["O", 0.8827, 0.9931, 0.8654], ["O", 0.1182, 0.6433, 0.3871], ["O", 0.6558, 0.694, 0.4435], ["O", 0.177, 0.1222, 0.2486], ["O", 0.992, 0.8017, 0.8898], ["Y", 0.704, 0.3078, 0.4538], ["O", 0.0027, 0.935, 0.3227], ["Be", 0.4799, 0.2602, 0.5269], ["O", 0.2458, 0.934, 0.3227], ["O", 0.6091, 0.2691, 0.3595], ["Y", 0.4659, 0.1336, 0.7362], ["Y", 0.2377, 0.7178, 0.4625], ["Y", 0.06, 0.8381, 0.3869], ["O", 0.0705, 0.4264, 0.8481], ["Y", 0.6211, 0.151, 0.5989], ["O", 0.681, 0.6197, 0.7675], ["Be", 0.4511, 0.7165, 0.6496], ["Be", 0.4921, 0.6764, 0.4219], ["Be", 0.2552, 0.139, 0.466], ["O", 0.9079, 0.6456, 0.3569], ["O", 0.6133, 0.5029, 0.3614], ["O", 0.8686, 0.3601, 0.3782], ["O", 0.2295, 0.7253, 0.7854], ["Be", 0.3231, 0.0315, 0.6239], ["O", 0.5534, 0.8933, 0.6293], ["Be", 0.1622, 0.4595, 0.2798], ["O", 0.1831, 0.0161, 0.5153], ["O", 0.1901, 0.065, 0.4091], ["Be", 0.2968, 0.9803, 0.54], ["O", 0.3812, 0.2754, 0.3398], ["O", 0.031, 0.4403, 0.2543], ["Y", 0.8374, 0.7074, 0.7017], ["O", 0.1601, 0.252, 0.6915], ["O", 0.699, 0.0374, 0.5429], ["Be", 0.0528, 0.8898, 0.4973], ["O", 0.416, 0.6903, 0.4717], ["Y", 0.7481, 0.0681, 0.8237], ["Be", 0.0094, 0.5672, 0.2544], ["O", 0.902, 0.1479, 0.7652], ["Y", 0.7175, 0.4596, 0.8074], ["O", 0.637, 0.3045, 0.5378], ["O", 0.217, 0.8769, 0.5922], ["O", 0.8918, 0.8071, 0.2385], ["Y", 0.4042, 0.5059, 0.3231], ["Y", 0.1307, 0.3313, 0.7775], ["Be", 0.9432, 0.4411, 0.8408], ["O", 0.8077, 0.32, 0.8217], ["O", 0.871, 0.0398, 0.2669], ["Be", 0.7841, 0.0933, 0.2969], ["O", 0.0374, 0.7402, 0.6644], ["Y", 0.4881, 0.4919, 0.7246], ["Be", 0.2309, 0.5424, 0.585], ["O", 0.9331, 0.8903, 0.4681], ["O", 0.4551, 0.3913, 0.5425], ["O", 0.9538, 0.582, 0.8468], ["O", 0.2082, 0.3863, 0.5796], ["O", 0.1741, 0.5767, 0.5288], ["Be", 0.7448, 0.2835, 0.3384], ["O", 0.9506, 0.1585, 0.3885], ["Y", 0.0657, 0.6591, 0.5776], ["Be", 0.8763, 0.3652, 0.2618], ["Be", 0.9118, 0.6301, 0.4907], ["O", 0.848, 0.4861, 0.2571], ["O", 0.195, 0.0343, 0.6521], ["O", 0.0295, 0.4051, 0.7213], ["O", 0.2575, 0.0306, 0.8674], ["Y", 0.5283, 0.8165, 0.542], ["Y", 0.7902, 0.9702, 0.617], ["O", 0.5241, 0.6838, 0.6955], ["Y", 0.7712, 0.7806, 0.8297], ["Be", 0.8914, 0.6465, 0.8829], ["O", 0.8634, 0.6142, 0.5505], ["O", 0.4286, 0.509, 0.4171], ["H", 0.9405, 0.0946, 0.2411], ["H", 0.8428, 0.7989, 0.2054], ["H", 0.522, 0.487, 0.2202], ["H", 0.2492, 0.2069, 0.2355], ["H", 0.9752, 0.0543, 0.8532], ["H", 0.147, 0.5141, 0.8562], ["H", 0.9765, 0.8709, 0.9044], ["H", 0.2305, 0.043, 0.903]]}, "definitions": "The barrier for holes is the channel's valence edge less the insulator's, and that for electrons is the insulator's conduction edge less the channel's. By our own rule, the glass's valence edge passes over one filled level for every 20 anions, which in oxides usually puts it 0.2 to 0.7 eV under the highest, and with nitrogen can put it further. Its conduction edge passes over up to as many empty levels that are spread over fewer than ten atoms.", "run_times": ["r²SCAN and HSE06 on the channel in our DFT code, 2 runs (3 to 12 atoms): 24 to 45 s each on 16 vCPUs (AMD EPYC, Intel Xeon).", "melt, quench and vibrations of the glass with PET-MAD, 6 runs (117 atoms): 1,626 to 2,444 s each on 4 vCPUs (AMD EPYC).", "r²SCAN relaxation of the glass in our DFT code, 6 runs (117 atoms): 111 to 686 s each on 16 vCPUs (AMD EPYC, Intel Xeon).", "levels of the glass in our DFT code, once with HSE06 and twice with dielectric-dependent PBE0, 6 runs (117 atoms): 167 to 436 s each on 16 vCPUs (AMD EPYC, Intel Xeon).", "melt and quench of the film with PET-MAD, 16 runs (147 atoms): 973 to 2,232 s each on 4 vCPUs (AMD EPYC, Intel Xeon).", "relaxation of the sheet on the film with PET-MAD and D3, 16 runs (183 atoms): 476 to 751 s each on 4 vCPUs (AMD EPYC).", "r²SCAN+rVV10 relaxation of the stack in our DFT code, 16 runs (183 atoms): 81 to 248 s each on 16 vCPUs (AMD EPYC, Intel Xeon)."]}